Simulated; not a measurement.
{"formula": "NiPt", "space_group": "C2/m", "property": "band gap", "method": {"name": "HSE06, without phonons or spin–orbit coupling", "program": "dft", "known_error": "In our tests HSE06 closed several narrow gaps, of up to 0.3 eV, and an optical one of 0.75 eV. A zero can also be false where the real crystal has a lower symmetry."}, "notes": ["The remaining notes are on the crystal's structure and ground state.", "r²SCAN can give a metal moments that are too large, or that the real one lacks, and can choose the wrong order."], "caution": "The crystal's structure or ground state is in some doubt; see the notes after the results.", "values": {"band_gap_eV": 0.0}, "measured": ["Measured on Pt0.5Ni0.5 (alloy, disordered fcc, Fm-3m): band gap 0 eV (a metal, no gap)."], "structure": {"cell": {"a": 8.833, "b": 2.711, "c": 4.484, "beta": 101.89}, "sites": [["Ni", "4i", 0.1307, 0, 0.3702], ["Pt", "4i", 0.3803, 0, 0.146]], "relaxed_in": "r²SCAN", "starting_structure": "a calculated one from the Alexandria database"}, "ground_state": {"method": "r²SCAN", "program": "dft", "energy_above_hull_meV_per_atom": 35, "band_gap_eV": 0.0, "band_gap_with_spin_orbit_eV": 0.0, "magnetic_order": "ferromagnetic"}, "notes_on_the_results": {"notes": ["Neither spin has a gap at the Fermi level in HSE06.", "The remaining notes are on the crystal's structure and ground state.", "The crystal lies 35 meV per atom above another structure of this formula, one from the Materials Project in space group P4/mmm."]}, "run_times": {"this_property": ["HSE06 single point with band energies (4 atoms, 270 k-points, bands at 15 k-points, spin-polarised): 5.1 min on 16 vCPUs (AMD EPYC).", "HSE06 single point (4 atoms, 270 k-points, spin-polarised): 3.5 min on 16 vCPUs (AMD EPYC).", "Together these used 2.3 vCPU-hours."]}}